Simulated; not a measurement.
{"formula": "GeSb2Te4", "space_group": "Pbam", "property": "Seebeck coefficient against doping and temperature", "of": {"carriers": "electrons"}, "method": {"name": "Boltzmann equation at a constant relaxation time, on r²SCAN's bands with spin–orbit coupling and without rVV10", "program": "The DFT code and BoltzTraP2 26.3.1", "known_error": "In our tests on 18 doped crystals with gaps under 1 eV in r²SCAN, it missed 76 measured coefficients by 24 μV/K in the median, and nine in ten by under 100. Our checks add no k-points between the lines that a note describes, so a value can occasionally be off by several times what they show, above all where many bands cross near an edge, as in a supercell."}, "notes": ["The undoped values hang on the gap, and the coefficient above all on the assumption that electrons and holes have the same relaxation time.", "Each mass is that of one parabolic band with as many electrons and the same conductivity or Seebeck coefficient. Those are of the electrons alone, and count the undoped crystal's own among them.", "The values without an axis are for grains of all orientations side by side.", "While one sign of carrier conducts, the coefficient depends on how the relaxation time changes with energy, and not on its length. The second set of values has scattering in proportion to the density of states, which in doped crystals missed measurements by more, nearly always falling short, and sometimes had the wrong sign.", "Doping only moves the Fermi level in the static crystal's bands, which is crude at 10²¹ per cm³. Phonon drag and polarons are left out, and whether the crystal can be so doped or so heated isn't calculated.", "The remaining notes are on the crystal's structure and ground state.", "Without spin–orbit coupling, a narrow gap in r²SCAN+rVV10 of a compound of Sb, Te, Hg or Tl can be too wide as well as too narrow."], "caution": "Some of these results are doubtful; see the notes after them.", "structure": {"cell": {"a": 8.022, "b": 14.026, "c": 4.152}, "sites": [["Ge", "2a", 0, 0, 0], ["Sb", "4h", 0.1686, 0.3593, 0.5], ["Te", "4g", 0.1021, 0.8003, 0], ["Te", "4h", 0.2444, 0.0512, 0.5]], "relaxed_in": "r²SCAN+rVV10", "starting_structure": "a calculated one from the Alexandria database"}, "values": {"net_doping_per_cm3": [1e+18, 1e+19, 1e+20, 1e+21], "seebeck_coefficient_microvolt_per_K": {"300 K": [-243, -233, -94, -41], "600 K": [-30, -116, -167, -71], "900 K": [-26, -48, -161, -96]}, "seebeck_coefficient_with_scattering_by_density_of_states_microvolt_per_K": {"300 K": [-301, -169, -40, 13], "600 K": [-143, -160, -90, 8], "900 K": [-94, -100, -106, -7]}, "seebeck_coefficient_by_axis_microvolt_per_K": {"a": {"300 K": [-144, -234, -91, -19], "600 K": [81, -19, -150, -46], "900 K": [75, 54, -99, -80]}, "b": {"300 K": [-384, -226, -85, -31], "600 K": [-249, -251, -155, -57], "900 K": [-169, -177, -185, -81]}, "c": {"300 K": [-156, -244, -108, -55], "600 K": [27, -77, -192, -89], "900 K": [-14, -38, -178, -112]}}, "conductivity_over_relaxation_time_1e18_per_ohm_m_s": {"300 K": [0.14, 0.87, 7.6, 49], "600 K": [1.6, 1.8, 7.0, 45], "900 K": [4.8, 4.9, 7.4, 40]}, "conductivity_over_relaxation_time_by_axis_1e18_per_ohm_m_s": {"a": {"300 K": [0.12, 0.65, 5.8, 27], "600 K": [1.5, 1.6, 5.1, 25], "900 K": [4.5, 4.5, 5.5, 22]}, "b": {"300 K": [0.16, 1.2, 9.5, 45], "600 K": [1.3, 1.7, 8.1, 42], "900 K": [3.7, 4.0, 7.6, 37]}, "c": {"300 K": [0.13, 0.76, 7.5, 75], "600 K": [1.9, 2.0, 7.6, 70], "900 K": [6.2, 6.2, 9.2, 62]}}, "undoped_seebeck_coefficient_microvolt_per_K": {"300 K": -24, "600 K": -18, "900 K": -23}, "undoped_seebeck_coefficient_with_scattering_by_density_of_states_microvolt_per_K": {"300 K": -275, "600 K": -140, "900 K": -93}, "undoped_seebeck_coefficient_by_axis_microvolt_per_K": {"a": {"300 K": 136, "600 K": 92, "900 K": 77}, "b": {"300 K": -418, "600 K": -247, "900 K": -168}, "c": {"300 K": 124, "600 K": 39, "900 K": -12}}, "undoped_conductivity_over_relaxation_time_1e18_per_ohm_m_s": {"300 K": 0.1, "600 K": 1.6, "900 K": 4.8}, "undoped_conductivity_over_relaxation_time_by_axis_1e18_per_ohm_m_s": {"a": {"300 K": 0.1, "600 K": 1.6, "900 K": 4.6}, "b": {"300 K": 0.084, "600 K": 1.2, "900 K": 3.7}, "c": {"300 K": 0.11, "600 K": 1.9, "900 K": 6.2}}, "undoped_carriers_of_each_sign_per_cm3": {"300 K": 6.7e+17, "600 K": 1.2e+19, "900 K": 4.6e+19}, "fermi_level_above_the_conduction_band_bottom_eV": {"300 K": [-0.05, 0.01, 0.12, 0.35], "600 K": [-0.05, -0.03, 0.09, 0.33], "900 K": [-0.04, -0.03, 0.04, 0.3]}, "conductivity_mass_in_electron_masses": {"300 K": [0.32, 0.33, 0.37, 0.57], "600 K": [0.38, 0.38, 0.41, 0.62], "900 K": [0.46, 0.46, 0.49, 0.7]}, "seebeck_mass_in_electron_masses": {"300 K": [0.59, 0.61, 0.72, 1.4], "600 K": [0.73, 0.74, 0.82, 1.2], "900 K": [0.89, 0.89, 0.93, 1.2]}, "highest_power_factor_over_relaxation_time_1e10_W_per_m_K2_s": {"300 K": 8.2, "600 K": 25, "900 K": 41}, "doping_at_that_power_factor_per_cm3": {"300 K": 1e+21, "600 K": 6e+20, "900 K": 6e+20}, "seebeck_coefficient_at_that_power_factor_microvolt_per_K": {"300 K": -41, "600 K": -89, "900 K": -124}, "with_a_coefficient_of_at_least_100_microvolt_per_K": {"highest_power_factor_over_relaxation_time_1e10_W_per_m_K2_s": {"300 K": 6.7, "600 K": 24}, "doping_at_that_power_factor_per_cm3": {"300 K": 8e+19, "600 K": 4e+20}, "seebeck_coefficient_at_that_power_factor_microvolt_per_K": {"300 K": -106, "600 K": -100}}, "gap_of_these_bands_eV": 0.19}, "ground_state": {"method": "r²SCAN+rVV10", "program": "dft", "energy_above_hull_meV_per_atom": 83, "magnetic_order": "none"}, "notes_on_the_results": {"notes": ["The undoped crystal's own electrons and holes change the coefficient by 10 μV/K or more up to 10¹⁸ per cm³ at 300 K, up to 10¹⁹ at 600 K and up to 10²⁰ at 900 K, and the second set's often at heavier doping and lower temperature too. Those values hang on the gap, and on giving electrons and holes the same relaxation time. r²SCAN usually makes a gap too narrow. HSE06 gives these bands a gap of 0.38 eV.", "The bands have a gap of 0.19 eV, against a gap of 0.16 eV without spin–orbit coupling.", "The sums count the calculated bands' states within 1.2 eV of the band edges, with BoltzTraP2's limit on the Fermi function's argument (fd._FD_XMAX) set to 60. For the second set, our script finds the mean squared velocity at each energy in bins of 0.005 meV, on up to eight randomly shifted k-meshes.", "BoltzTraP2 interpolated the bands from 1,184 k-points that symmetry leaves distinct, and misses further points near the edges by about 1 meV. The crystal's lattice planes lie up to 14.0 Å apart, so each k-point near a band edge was put on a line of 16 across the zone, at right angles to those planes. As a check, the sums were repeated with lines of half as many, and with a Fourier series that is smoother from one line to the next, and on a coarser mesh of the interpolated bands, each time with other random shifts. That changes the given tables of Seebeck coefficients and conductivities by 4% or less, with a coefficient's size taken as at least 86 μV/K and at most 500.", "The highest power factor is sought among the dopings of 10¹⁷ to 10²¹ per cm³ that give the coefficient the carriers' own sign, and leave the Fermi level within 0.5 eV of the gap. At 300 K it is still rising at one of those limits. At 300 and 600 K its coefficient is under 100 μV/K in size, so the carriers' own conduction of heat would leave a poor thermoelectric.", "The remaining notes are on the crystal's structure and ground state.", "Another structure of this formula, one from Alexandria in space group R-3m, whose strongest bonds, judged by their lengths, form layers, lies 75 meV per atom below the crystal."]}, "run_times": {"this_property": ["r²SCAN single point, 2 runs (14 atoms): 18 s (30 k-points) and 29 s (84 k-points) on 4 vCPUs (AMD EPYC).", "r²SCAN single point with band energies, 2 runs (14 atoms, 60 k-points): 14 s (bands at 30 k-points) and 19 s (bands at 86 k-points) on 16 vCPUs (AMD EPYC).", "r²SCAN+SOC single point with band energies, 5 runs (14 atoms, 48 k-points): from 16 s (bands at 19 k-points) to 3.1 min (bands at 124 k-points) on 16 vCPUs, summing to 7.5 min.", "r²SCAN+SOC single point with band energies, 5 runs (14 atoms, 48 k-points): from 2.1 min (bands at 165 k-points) to 5.9 min (bands at 164 k-points) on 16 vCPUs (Intel Xeon), summing to 19 min.", "BoltzTraP2, band interpolation and Boltzmann transport, 4 runs (14 atoms, 13 bands): from 18 s (641 irreducible k-points) to 48 s (1,184 irreducible k-points) on 4 vCPUs (AMD EPYC), summing to 1.7 min.", "Together these used 7.3 vCPU-hours."]}}